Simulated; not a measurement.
{"formula": "Cs3InS3", "space_group": "C2/m", "property": "spin–orbit splittings at the band edges", "method": {"name": "r²SCAN with spin–orbit coupling", "program": "dft", "known_error": "In our tests on 11 semiconductors with no atom heavier than tellurium, r²SCAN's split-off energies were typically 5% under the measured ones (in Carrier and Wei, arXiv:cond-mat/0403409), while its gaps are usually too narrow, and its spin splittings have had only one test against measurement (Sakano et al., arXiv:1205.3005)."}, "notes": ["The bands, and so the gap, were made self-consistent with spin–orbit coupling, with no atom moved.", "The crystal has an inversion, which with time reversal keeps every level twofold, so no band's spins are split.", "The remaining notes are on the crystal's structure and ground state.", "The gap in r²SCAN+rVV10 is typically 20 to 30% too narrow, by our tests."], "caution": "The crystal's structure or ground state is in some doubt; see the notes after the results.", "values": {"r²SCAN_gap_without_the_coupling_eV": 2.95, "r²SCAN_gap_with_the_coupling_eV": 2.95, "valence_top_at": "Γ", "conduction_bottom_at": "Γ", "valence_spin_splitting_meV": 0, "valence_spin_splitting_coefficient_α_eV_Å": 0, "conduction_spin_splitting_meV": 0, "conduction_spin_splitting_coefficient_α_eV_Å": 0}, "structure": {"cell": {"a": 9.286, "b": 13.685, "c": 8.323, "beta": 103.55}, "sites": [["Cs", "4g", 0, 0.1741, 0], ["Cs", "4h", 0, 0.2572, 0.5], ["Cs", "4i", 0.3847, 0, 0.1492], ["In", "4i", 0.1688, 0, 0.6523], ["S", "4i", 0.1036, 0, 0.3396], ["S", "8j", 0.2063, 0.3538, 0.2201]], "relaxed_in": "r²SCAN+rVV10", "starting_structure": "a calculated one, made by putting other elements into a structure from the Materials Project or the Crystallography Open Database and relaxing it with the learned potential PET-OMat"}, "ground_state": {"method": "r²SCAN+rVV10", "program": "dft", "energy_above_hull_meV_per_atom": 0, "magnetic_order": "none"}, "notes_on_the_results": {"notes": ["Without the coupling, neither edge is a threefold level that lies clear of the other bands, so no split-off energy is given.", "The remaining notes are on the crystal's structure and ground state.", "Learned potentials relaxed some other structures of this formula and put them higher, and DFT didn't calculate them, so one may still be lower."]}, "run_times": {"this_property": ["r²SCAN single point (14 atoms, 3×3×3 k-mesh): 18 s on 4 vCPUs (Intel Xeon).", "r²SCAN single point (14 atoms, 84 k-points): 13 s on 16 vCPUs (Intel Xeon).", "r²SCAN single point with band energies (14 atoms, 3×3×3 k-mesh, bands at 75 k-points): 20 s on 16 vCPUs (Intel Xeon).", "r²SCAN single point with band energies (14 atoms, 3×3×3 k-mesh, bands at 5 k-points): 16 s on 4 vCPUs (Intel Xeon).", "r²SCAN+SOC single point with band energies (14 atoms, 3×3×3 k-mesh, with a search for the band edges over many further k-points): 10 s on 16 vCPUs (AMD EPYC).", "Together these used 14 vCPU-minutes."]}}